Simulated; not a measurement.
{"formula": "Ba2ZnBi2", "space_group": "Ibam", "property": "point defect", "of": {"defect": "Tb on Ba's site"}, "method": {"name": "HSE06 supercell at one k-point, with the atoms held where r²SCAN+rVV10 left them after a search in PBEsol, and corrected for its size, with the 4f electrons of Tb held in the core, as many as Tb³⁺ has", "program": "VASP 6.6.1, with our DFT code for the band gap and the permittivities, and pydefect 0.10.1 for the correction", "known_error": "This sort of defect wasn't checked systematically, but donors' levels deeper than 0.1 eV were 0.3 eV from measured ones on average, and anion vacancies' 0.5 eV; any level at which the 4f shell of Tb gains or loses an electron is missing, and so is any charge that needs one."}, "notes": ["Charges from +1 to −1 were calculated, in a supercell of 50 atoms whose images lie 13.4 Å apart. There, at one mean-value k-point, away from Γ, VASP relaxed ten defect structures with PBEsol, and then, with r²SCAN+rVV10, the best at each charge that the defect held. A relaxation stops, often at its first step in the second functional, once it is predicted to gain under 4 meV more in the first or 8 meV in the second, and that gain is counted. One that runs out of steps may have up to 50 meV left. The size correction (after Kumagai and Oba) uses a static permittivity of 17 to 26 by axis.", "Only the nearest neighbours are listed, so longer bonds may be left out.", "A shallow level's depth isn't the hybrid's own, since the model takes its mass and permittivity from the study in r²SCAN.", "The remaining notes are on the crystal's structure and ground state.", "Without spin–orbit coupling, the gap in r²SCAN+rVV10 of a compound of Pb, Bi or Po can be far wider than the real one, as it is in PbTe and Bi₂Te₃.", "With spin–orbit coupling a gap in r²SCAN+rVV10 is usually too narrow, so it needn't be nearer the real one than the gap without."], "caution": "Some of these results are doubtful; see the notes after them.", "structure": {"cell": {"a": 7.299, "b": 14.372, "c": 7.096}, "sites": [["Ba", "8j", 0.207, 0.3647, 0], ["Zn", "4a", 0, 0, 0.25], ["Bi", "8j", 0.2088, 0.1129, 0]], "relaxed_in": "r²SCAN+rVV10", "starting_structure": "a measured one from the Crystallography Open Database"}, "values": {"host_band_gap_eV": 0.55, "stable_charges": [1, 0], "transition_levels": [{"charges": "+1/0", "above_valence_band_eV": 0.53, "below_conduction_band_eV": 0.02, "kind": "shallow donor"}]}, "ground_state": {"method": "r²SCAN+rVV10", "program": "our DFT code", "energy_above_hull_meV_per_atom": 0, "magnetic_order": "none"}, "notes_on_the_results": {"notes": ["VASP then ran HSE06 on two of the defect's structures and on the perfect cell, with the atoms held. Those are the states that were stable in r²SCAN or might become so, and the hybrid hasn't tested any other charge. The valence-band top is the perfect cell's highest level, moved by r²SCAN's step from its k-point to the true top, and the gap of 0.6 eV is HSE06's by our DFT code. Spin–orbit coupling is left out, and may narrow that gap by up to about 1 eV.", "As the Fermi level rises through the gap, the defect's charge goes from +1 to 0. (+1/0) is shallow: no deeper state of its electron was found, and a hydrogen-like model with a calculated band mass of 0.61 free-electron masses binds it by roughly 0.02 eV. No negative state was found to be stable in the gap.", "Counting from the valence-band top, the study from r²SCAN+rVV10's energies, in the same gap, has (+1/0) shallow, about 0.02 eV from the conduction-band bottom by a hydrogen-like model.", "At a charge of +1, it has 2 Zn at 3.16 Å and 6 Bi at 3.26 to 3.58 Å, where Ba had 2 Zn at 3.39 Å and 6 Bi at 3.62 to 3.68 Å, and lies 0.3 Å off the site.", "The 4f electrons of Tb are held in the core, so any band edge, level or trapping that they would bring is left out. At a charge of −1 the extra electrons spread widely from each of the search's usual starting structures that settled in PBEsol, whose conduction band lies too low. So four distorted starting structures were relaxed again at a k-point where that band lies 0.05 eV higher. None gave a settled structure with those electrons localised in the gap. A DX centre isn't ruled out.", "The remaining notes are on the crystal's structure and ground state.", "Spin–orbit coupling takes the ground state's density of states at the Fermi level from 0.00 to 0.07 per eV per atom."]}, "run_times": {"this_property": ["Our DFT code, r²SCAN single point, 2 runs (10 atoms): 9 s (32 k-points) and 12 s (120 k-points) on 4 vCPUs (AMD EPYC).", "Our DFT code, r²SCAN single point with band energies (10 atoms, 72 k-points, bands at 80 k-points): 10 s on 16 vCPUs (AMD EPYC).", "Our DFT code, r²SCAN single point with band energies (10 atoms, 72 k-points, bands at 22 k-points): 17 s on 4 vCPUs (AMD EPYC).", "Our DFT code, HSE06 single point with band energies (10 atoms, 48 k-points, bands at 2 k-points): 96 s on 16 vCPUs (Intel Xeon).", "Our DFT code, r²SCAN single point with band energies (10 atoms, 48 k-points, bands at 4 k-points): 13 s on 4 vCPUs (Intel Xeon Platinum 8488C).", "Our DFT code, r²SCAN DFPT Γ-point phonons, permittivity and Born charges with their ground state (10 atoms, 120 k-points, 7×7×7 k-mesh for the density and further k-points of its own for the field's response): 11 s on one H100 GPU.", "pydefect, finite-size charge corrections, 11 runs: 2 to 3 s each on 4 vCPUs, summing to 27 s.", "Its runs, timed or not, include those on the perfect crystal, and the semilocal search for the defect's structures."]}}